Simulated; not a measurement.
{"formula": "Au8Sn2Bi", "space_group": "C2/m", "property": "Mössbauer parameters", "of": {"nucleus": "119Sn"}, "method": {"name": "r²SCAN", "program": "dft", "known_error": "In our tests its isomer shifts missed 27 measured ones by 0.12 mm/s on average, and its splittings were typically a quarter off, and too large for tin(II)."}, "notes": ["The parameters are for atoms at rest. Velocities are for the γ ray of 23.87 keV. The splitting has the sign of eQVzz, for the excited level's tabulated quadrupole moment Q of −132 mb (Stone, IAEA, INDC(NDS)-0833, 2021).", "The isomer shift is against CaSnO₃ or SnO₂, from the density at the nucleus by a straight line that is fitted to the measured shifts of 27 sites. How well it ranks similar crystals hasn't been tested.", "Spin–orbit coupling is left out, which can move the gradients at and beside Au, Sn and Bi. In our tests it moved some heavy elements' by next to nothing, and Bi's in Bi₂Se₃ by over half.", "Where the asymmetry is near 1, the signs and Vzz's axis say little."], "caution": "The crystal's structure or ground state is in some doubt; see the notes after the results.", "structure": {"cell": {"a": 14.608, "b": 3.793, "c": 9.332, "beta": 117.42}, "sites": [["Au", "4i", 0.0508, 0, 0.4097], ["Au", "4i", 0.2389, 0, 0.8808], ["Au", "4i", 0.3576, 0, 0.7159], ["Au", "4i", 0.4218, 0, 0.1784], ["Sn", "4i", 0.3093, 0, 0.3711], ["Bi", "2a", 0, 0, 0]], "relaxed_in": "r²SCAN", "starting_structure": "a calculated one from the Alexandria database"}, "values": {"sites": {"Sn": {"isomer_shift_mm_per_s": 2.24, "quadrupole_splitting_mm_per_s": 0.54, "Vzz_1e21_V_per_m2": -5.89, "asymmetry": 0.86, "Vzz_axis": "at 46° to its shortest bond (to Au)"}}}, "ground_state": {"method": "r²SCAN", "program": "dft", "energy_above_hull_meV_per_atom": 69, "magnetic_order": "none"}, "notes_on_the_results": {"notes": ["By Löwdin's projections, Sn's valence shell holds 1.69 s and 2.75 p electrons, of which the p orbital along the axis of Vzz holds 0.98 electrons, and the two across it 0.88 each on average. These counts move charge from anions to cations, so they compare only between sites with like neighbours, and to about 0.03 electron. In our tests an imbalance of under 0.2 electron followed the gradient poorly. In a few test crystals an s electron was worth about +3.6 mm/s of shift, and a p electron −0.4.", "The remaining notes are on the crystal's structure and ground state.", "Started from a learned potential's guess instead, DFT relaxes the crystal into another form, with space group C2/m and 21.07 Å³ per atom, which is 6 meV per atom lower, and which the energy above the hull doesn't count."]}, "run_times": {"this_property": ["r²SCAN single point with electric field gradients, 2 runs (11 atoms): 21 s (432 k-points) and 50 s (864 k-points) on 16 vCPUs (Intel Xeon).", "r²SCAN single point (11 atoms, 432 k-points): 49 s on 16 vCPUs (Intel Xeon).", "Together these used 32 vCPU-minutes."]}}